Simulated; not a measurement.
{"formula": "LaMg3Bi3", "space_group": "R-3", "property": "point defect", "of": {"defect": "La vacancy"}, "method": {"name": "r²SCAN+rVV10 supercell at one k-point, searched from several starting structures in PBEsol, corrected for its size, and set against HSE06's band edges", "program": "VASP 6.6.1, with our DFT code for the band edges and the permittivity, and pydefect 0.10.1 for the correction"}, "notes": ["Charges from +1 to −3 were calculated, in a supercell of 56 atoms whose images lie 12.2 Å apart. There, at one mean-value k-point, away from Γ, VASP relaxed 20 defect structures with PBEsol, and then, with r²SCAN+rVV10, the best at each charge that the defect held. A relaxation stops, often at its first step in the second functional, once it is predicted to gain under 4 meV more in the first or 8 meV in the second, and that gain is counted. One that runs out of steps may have up to 50 meV left. The size correction (after Kumagai and Oba) uses a static permittivity of 18 to 24 by axis.", "Only the nearest neighbours are listed, so longer bonds may be left out.", "The remaining notes are on the crystal's structure and ground state.", "Without spin–orbit coupling, the gap in r²SCAN+rVV10 of a compound of Pb, Bi or Po can be far wider than the real one, as it is in PbTe and Bi₂Te₃.", "With spin–orbit coupling a gap in r²SCAN+rVV10 is usually too narrow, so it needn't be nearer the real one than the gap without."], "caution": "Some of these results are doubtful; see the notes after them.", "structure": {"cell": {"a": 8.25, "c": 22.95}, "sites": [["La", "6c", 0, 0, 0.1663], ["Mg", "18f", 0.0022, 0.3343, 0.6235], ["Bi", "18f", 0.0014, 0.3319, 0.42]], "relaxed_in": "r²SCAN+rVV10", "starting_structure": "a guess, made by putting other elements into another crystal's structure, and relaxing or resizing it with learned potentials"}, "values": {"host_band_gap_eV": 1.04, "stable_charges": [0, -1, -2, -3], "transition_levels": [{"charges": "0/-1", "above_valence_band_eV": 0.01, "below_conduction_band_eV": 1.03, "kind": "shallow acceptor"}, {"charges": "-1/-2", "above_valence_band_eV": 0.05, "below_conduction_band_eV": 1.0, "kind": "shallow acceptor"}, {"charges": "-2/-3", "above_valence_band_eV": 0.11, "below_conduction_band_eV": 0.93, "kind": "shallow acceptor"}], "formation_energy_with_fermi_level_at_valence_band_top_eV": {"+1": 2.73, "0": 2.28, "-1": 2.29, "-2": 2.34, "-3": 2.45}, "formation_energy_with_fermi_level_in_mid_gap_eV": 0.88, "growth_for_these_energies": {"favours_the_defect": "most", "chemical_potentials_from_elements_at_0_K_eV": {"La": -2.66}, "in_equilibrium_with": ["solid Mg₃Bi₂ from the Materials Project", "solid La₃Mg₂Bi₆ (structure by analogy)"]}, "opposite_growth": {"chemical_potentials_from_elements_at_0_K_eV": {"La": -1.8}, "in_equilibrium_with": ["elemental Mg", "solid LaBi from the Materials Project"], "adds_to_formation_energy_eV": 0.86}}, "ground_state": {"method": "r²SCAN+rVV10", "program": "our DFT code", "energy_above_hull_meV_per_atom": 0, "magnetic_order": "none"}, "notes_on_the_results": {"notes": ["Aligned by the mean electrostatic potential, HSE06's valence-band top lies 0.05 eV below r²SCAN+rVV10's, and its conduction-band bottom 0.05 eV above r²SCAN+rVV10's, whose gap is 0.95 eV with the supercell's settings. These values leave out spin–orbit coupling, which narrows the ground state's gap by 0.48 eV. Unless it is said below, a deep level stays put while those edges move, so its depth changes by that edge's shift.", "The level (0/−1) is shallow: no deeper state of its hole was found by a search that began in PBEsol, and a hydrogen-like model with a calculated band mass of 0.35 free-electron masses binds it by roughly 0.012 eV. The level (−1/−2) is shallow: no deeper state of its hole was found by a search that began in PBEsol, and a hydrogen-like model with a calculated band mass of 0.35 free-electron masses binds it by roughly 0.047 eV. The level (−2/−3) is shallow: no deeper state of its hole was found by a search that began in PBEsol, and a hydrogen-like model with a calculated band mass of 0.35 free-electron masses binds it by roughly 0.11 eV. No positive state was found to be stable in the gap (though the crossing (+1/−3) lies only 0.07 eV inside the valence band).", "At a charge of −3, its 6 nearest Bi (at first 3.31 Å away) move about 0.05 Å inwards, and its 6 nearest Mg (at first 3.94 to 3.97 Å away) move about 0.1 Å inwards.", "At a charge of +1 it or the atoms near it can rearrange, but the best such structure that was found misses being stable by 0.45 eV where it comes nearest: one Bi atom nearby moves 2.5 Å, into the empty site, and then has 4 Bi at 3.18 to 3.48 Å and 2 Mg at 3.19 to 3.51 Å.", "At a charge of −1 or above, the vacancy's holes can bond the anions around it in many ways. So further starting structures brought those anions together, or moved one towards the empty site. The most promising new structures, if any, were also relaxed in r²SCAN+rVV10, and count where it finds them clearly lower. A still lower one isn't ruled out. Much of the conduction-band bottom lies on La, whose 4f levels r²SCAN+rVV10 misplaces, so the defect's levels are less sure than usual.", "With the Fermi level less than 0.23 eV below the conduction-band bottom its energy is below zero, so it would form until it had pushed the Fermi level back."], "on_the_method": {"known_error": "This sort of defect wasn't checked systematically, but donors' levels deeper than 0.1 eV were 0.4 eV from measured ones on average, and anion vacancies' 0.6 eV; formation energies were 0.5 eV off for Schottky and Frenkel pairs, nearly all in halides, and a like calculation of neutral oxygen vacancies was 0.8 eV off."}}, "run_times": {"this_property": ["Our DFT code, r²SCAN single point, 2 runs (14 atoms): 7 s (25 k-points) and 18 s (98 k-points) on 4 vCPUs (AMD EPYC).", "Our DFT code, r²SCAN single point with band energies, 2 runs (14 atoms, 25 k-points): 8 s (bands at 32 k-points) and 15 s (bands at 44 k-points) on 16 vCPUs (AMD EPYC).", "Our DFT code, r²SCAN single point with band energies (14 atoms, 25 k-points, bands at 15 k-points): 11 s on 4 vCPUs (AMD EPYC).", "Our DFT code, HSE06 single point with band energies (14 atoms, 50 k-points, bands at 1 k-point): 2.5 min on 16 vCPUs (AMD EPYC).", "Our DFT code, r²SCAN single point with band energies (14 atoms, 50 k-points, bands at 4 k-points): 26 s on 4 vCPUs (Intel Xeon).", "Our DFT code, r²SCAN DFPT Γ-point phonons, permittivity and Born charges with their ground state (14 atoms, 4×4×4 k-mesh, 6×6×6 k-mesh for the density and further k-points of its own for the field's response): 3.4 min on 16 vCPUs (AMD EPYC).", "pydefect, finite-size charge corrections, 21 runs: 2 to 3 s each on 4 vCPUs, summing to 47 s.", "Its runs, timed or not, include those on the perfect crystal, and any on an element, but not those behind its hull of competing phases."]}}